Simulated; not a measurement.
{"formula": "VRh4Zn2Ge", "space_group": "P4/mmm", "property": "electric field gradients and quadrupole couplings", "method": {"name": "r²SCAN", "program": "dft", "known_error": "In our tests on 74 crystals, none a known magnet or with a U, 83 quadrupole couplings lay typically 10% from the measured ones, but small ones can be far off, and in four salts with nearly degenerate d orbitals Fe's Mössbauer splittings were mostly 1.6 to 3 times too large."}, "notes": ["The gradients are for atoms at rest. Vzz is the tensor's principal value of largest size. A coupling is the size of eQVzz/h, for the isotope's tabulated quadrupole moment Q (Stone, IAEA, INDC(NDS)-0833, 2021). A site's number counts its element's sites in the structure's order.", "The gradients are those of the magnetic state, whose order, uneven filling of the orbitals or slight distortion can give a site a gradient or an asymmetry that the structure's symmetry forbids. Where it makes a site's atoms differ, the largest is given. An NQR line leaves out the hyperfine field of that order, which would split it.", "The remaining notes are on the crystal's structure and ground state.", "r²SCAN can give a metal moments that are too large, or that the real one lacks, and can choose the wrong order."], "caution": "Some of these results are doubtful; see the notes after them.", "values": {"sites": {"V": {"Vzz_1e21_V_per_m2": -6.19, "asymmetry": 0.0, "Vzz_axis": "along c", "isotope": "51V", "quadrupole_coupling_size_MHz": 7.78, "highest_NQR_line_MHz": 1.67}, "Rh": {"Vzz_1e21_V_per_m2": -2.2, "asymmetry": 0.8}, "Zn1": {"Vzz_1e21_V_per_m2": -2.18, "asymmetry": 0.0, "isotope": "67Zn", "quadrupole_coupling_size_MHz": 6.43, "highest_NQR_line_MHz": 1.93}, "Zn2": {"Vzz_1e21_V_per_m2": 3.11, "asymmetry": 0.0, "isotope": "67Zn", "quadrupole_coupling_size_MHz": 9.18, "highest_NQR_line_MHz": 2.76}, "Ge": {"Vzz_1e21_V_per_m2": -0.18, "asymmetry": 0.0, "isotope": "73Ge", "quadrupole_coupling_size_MHz": 0.872, "highest_NQR_line_MHz": 0.145}}}, "structure": {"cell": {"a": 4.229, "c": 6.018}, "sites": [["V", "1a", 0, 0, 0], ["Rh", "4i", 0, 0.5, 0.2551], ["Zn", "1b", 0, 0, 0.5], ["Zn", "1c", 0.5, 0.5, 0], ["Ge", "1d", 0.5, 0.5, 0.5]], "relaxed_in": "r²SCAN", "starting_structure": "a calculated one from the Open Quantum Materials Database"}, "ground_state": {"method": "r²SCAN", "program": "dft", "energy_above_hull_meV_per_atom": 27, "magnetic_order": "antiferromagnetic"}, "notes_on_the_results": {"notes": ["At Rh, Zn1, Zn2 and Ge, a coarser mesh of k-points may change the gradient by up to a quarter, or by 0.04 × 10²¹ V/m² where it is small."]}, "run_times": {"this_property": ["r²SCAN single point with electric field gradients, 2 runs (16 atoms, spin-polarised): 36 s (392 k-points) and 82 s (864 k-points) on 16 vCPUs (AMD EPYC).", "r²SCAN single point (16 atoms, 400 k-points, spin-polarised): 58 s on 16 vCPUs (AMD EPYC).", "Together these used 47 vCPU-minutes."]}}